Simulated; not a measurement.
{"formula": "Pb4(BO3)2(SO4)", "space_group": "P2_1/c", "property": "relaxed structure and ground state", "method": {"name": "B3LYP", "program": "dft", "in_general": "The crystal is relaxed with density functional theory in a plane-wave PAW code, using B3LYP, a hybrid functional that was fitted to molecules, with a fifth of exact exchange, with spin. DFT starts from a learned potential's guess (PET-MAD or PET-OMat) where that lies near the starting structure, and from the starting structure too where the guess goes far. A few collinear magnetic orders are tried wherever a moment survives, and the relaxation keeps the starting symmetry unless such an order lowers it. All this is at 0 K, for perfectly ordered crystals, without zero-point energy, spin–orbit coupling, a Hubbard U or long-range dispersion forces. Here r²SCAN relaxes each crystal first and searches its magnetic orders. B3LYP then relaxes it again on a coarser k-mesh, and its energy is corrected to the usual mesh by the change that r²SCAN shows between the two. In HSE06, where we tested it, that leaves an error of about 2 meV per atom in an insulator, and up to 20 in a metal. Where both functionals give a crystal no moments and a gap of over 0.15 eV, and r²SCAN shows that the coarser mesh displaces its structure, that is corrected in the same way.", "caveats": ["Spin–orbit coupling, which is left out, may narrow this gap. In our tests on 186 insulators with lead, pooled over methods from PBE and r²SCAN to hybrids and G₀W₀, it took 0.3 eV off the gap in the median, and up to 1.4."]}, "structure": {"cell": {"a": 7.093, "b": 16.354, "c": 9.807, "beta": 109.39}, "sites": [["Pb", "4e", 0.0035, 0.1917, 0.4218], ["Pb", "4e", 0.1409, 0.062, 0.7845], ["Pb", "4e", 0.3479, 0.0646, 0.2078], ["Pb", "4e", 0.4645, 0.6674, 0.9189], ["B", "4e", 0.2109, 0.2448, 0.2312], ["B", "4e", 0.2664, 0.5023, 0.9998], ["S", "4e", 0.2851, 0.6289, 0.51], ["O", "4e", 0.0753, 0.2027, 0.7576], ["O", "4e", 0.0931, 0.5931, 0.5071], ["O", "4e", 0.1819, 0.5117, 0.8513], ["O", "4e", 0.2325, 0.0676, 0.5678], ["O", "4e", 0.2574, 0.2476, 0.1069], ["O", "4e", 0.2857, 0.1819, 0.3308], ["O", "4e", 0.283, 0.7194, 0.531], ["O", "4e", 0.3215, 0.6113, 0.3727], ["O", "4e", 0.39, 0.5637, 0.0763], ["O", "4e", 0.4496, 0.5943, 0.6349]], "relaxed_in": "B3LYP", "starting_structure": "a measured one from the Crystallography Open Database", "before_relaxation": {"space_group": "P2_1/c", "cell": {"a": 6.936, "b": 15.878, "c": 9.605, "beta": 110.77}, "sites": [["Pb", "4e", 0.0065, 0.1779, 0.4249], ["Pb", "4e", 0.1447, 0.0603, 0.7964], ["Pb", "4e", 0.3497, 0.0714, 0.2047], ["Pb", "4e", 0.4379, 0.6756, 0.9053], ["B", "4e", 0.2041, 0.2479, 0.2257], ["B", "4e", 0.263, 0.5039, 0.9989], ["S", "4e", 0.2847, 0.6338, 0.512], ["O", "4e", 0.0576, 0.1973, 0.7388], ["O", "4e", 0.0853, 0.5986, 0.4966], ["O", "4e", 0.1791, 0.5066, 0.8438], ["O", "4e", 0.2309, 0.0648, 0.5754], ["O", "4e", 0.2607, 0.2471, 0.1042], ["O", "4e", 0.2796, 0.1848, 0.3329], ["O", "4e", 0.2956, 0.7232, 0.5596], ["O", "4e", 0.3177, 0.631, 0.369], ["O", "4e", 0.3844, 0.5701, 0.0724], ["O", "4e", 0.4489, 0.589, 0.6284]]}}, "values": {"volume_Å3_per_atom": 15.78, "density_g_per_cm3": 6.45, "formation_energy_eV_per_atom": -1.79, "band_gap_eV": 4.61, "least_direct_gap_eV": 4.66, "magnetic_order": "none"}, "measured": ["Measured at 294 K: a = 6.936 Å, b = 15.878 Å, c = 9.605 Å and β = 110.77° (Ruan et al., Journal of Solid State Chemistry, 2018; COD 1561146). The relaxed volume is 8.5% larger. In the measured cell, the relaxed fractional coordinates put the farthest atom 0.32 Å from its measured place."], "notes_on_the_results": {"notes": ["Relaxed Pb₄(BO₃)₂(SO₄): space group P2_1/c, 68 atoms in the primitive cell, 15.78 Å³ per atom, 6.45 g/cm³", "Neighbours: Pb1 has 5 O at 2.31 to 2.70 Å [1 more O at 3.17 Å]. Pb2 has 4 O (3 at 2.35 to 2.42 and 1 at 2.80 Å) [PbO₄, all to one side, with angles of 72 to 160°; 2 more O at 3.07 to 3.11 Å]. Pb3 has 5 O (3 at 2.31 to 2.45 and 2 at 2.82 to 2.85 Å) [2 more O at 3.15 to 3.17 Å]. Pb4 has 6 O at 2.47 to 3.00 Å [1 more O at 3.17 Å]. B1 and B2 have 3 O at 1.36 to 1.40 Å. S has 4 O at 1.47 to 1.50 Å. O1, O3, O5 and O9 have 1 B at 1.36 to 1.39 Å and 2 Pb at 2.31 to 2.53 Å. O2 has 1 S at 1.47 Å. O4 and O6 have 1 B at 1.38 to 1.40 Å and 3 Pb at 2.38 to 2.70 Å. O7 has 1 S at 1.50 Å and 2 Pb at 2.66 and 2.69 Å. O8 has 1 S at 1.48 Å and 1 Pb at 2.82 Å (S–O–Pb 136°). O10 has 1 S at 1.49 Å and 3 Pb (1 at 2.80, 1 at 2.85 and 1 at 3.00 Å). The shortest Pb–B distance is 2.87 Å and Pb–Pb 3.59 Å.", "Formation energy: −1.790 eV per atom, from fcc Pb (space group Fm-3m), α-rhombohedral B (space group R-3m), orthorhombic S₈ (space group Fddd) and O₂ molecules.", "Magnetism: no moments.", "r²SCAN had relaxed the crystal to 14.73 Å³ per atom.", "Band gap (B3LYP): 4.61 eV, indirect, from the zone-boundary point k = (0, 0.5, 0.5) to Γ. The least direct gap is 4.66 eV, at Γ. Spin–orbit coupling, which is left out, may narrow this gap. In our tests on 186 insulators with lead, pooled over methods from PBE and r²SCAN to hybrids and G₀W₀, it took 0.3 eV off the gap in the median, and up to 1.4. On this structure r²SCAN's gap is 3.41 eV, and its least direct gap is 3.43 eV. Here k is in the reciprocal axes of the conventional cell."]}, "run_times": {"this_calculation": ["The learned potential PET-MAD, first guess at the structure, which DFT may not use (68 atoms): 17 s on 4 vCPUs (Intel Xeon).", "r²SCAN single point, 3 runs (68 atoms): from 9 s (6 k-points) to 42 s (12 k-points, spin-polarised) on 16 vCPUs (AMD EPYC), summing to 77 s.", "r²SCAN relaxation, 2 runs (68 atoms): 56 s (40 k-points, 2 steps) and 69 s (12 k-points, 10 steps) on 16 vCPUs.", "B3LYP relaxation (68 atoms, 6 k-points, 11 steps): 4.0 min on 32 vCPUs (AMD EPYC).", "r²SCAN single point with band energies, 3 runs (68 atoms, 12 k-points): from 44 s (bands at 15 k-points) to 75 s (bands at 26 k-points) on 16 vCPUs, summing to 3.1 min.", "B3LYP single point (68 atoms, 6 k-points): 43 s on 32 vCPUs (AMD EPYC).", "Together these used 4.2 vCPU-hours."]}}